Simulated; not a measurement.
{"formula": "K2CuMgBr5", "space_group": "Cmc2_1", "property": "band gap", "method": {"name": "HSE06, without phonons or spin–orbit coupling, but for the values that name the coupling", "program": "dft", "known_error": "In our tests on 80 compounds of Cu or Ag, HSE06 missed the measured gap by 0.35 eV on average, and was usually too narrow."}, "notes": ["The remaining notes are on the crystal's structure and ground state.", "r²SCAN binds monovalent Cu in halides too weakly against divalent Cu and the metal, by 0.3 to 0.5 eV for each Cu atom in our tests against measurement. So it makes the real CuCl, CuBr and CuI unstable, and halides with less Cu too stable."], "structure": {"cell": {"a": 4.086, "b": 18.595, "c": 13.192}, "sites": [["K", "4a", 0, 0.1181, 0], ["K", "4a", 0, 0.1265, 0.3719], ["Cu", "4a", 0, 0.4465, 0.2634], ["Mg", "4a", 0, 0.2035, 0.6742], ["Br", "4a", 0, 0.0591, 0.6648], ["Br", "4a", 0, 0.2945, 0.0382], ["Br", "4a", 0, 0.3044, 0.316], ["Br", "4a", 0, 0.3435, 0.6847], ["Br", "4a", 0, 0.5015, 0.424]], "relaxed_in": "r²SCAN+rVV10", "starting_structure": "a calculated one from the Alexandria database"}, "values": {"band_gap_eV": 3.48, "gap_type": "direct", "valence_top_at": "Γ", "conduction_bottom_at": "Γ", "least_direct_gap_eV": 3.48, "band_gap_with_spin_orbit_eV": 3.46}, "ground_state": {"method": "r²SCAN+rVV10", "program": "dft", "energy_above_hull_meV_per_atom": 18, "band_gap_eV": 2.32, "magnetic_order": "none"}, "notes_on_the_results": {"notes": ["The gap with spin–orbit coupling is HSE06's, less the 0.02 eV that the coupling takes from the gap in r²SCAN on this structure."]}, "run_times": {"this_property": ["HSE06 single point with band energies (18 atoms, 20 k-points, bands at 2 k-points): 44 s on 16 vCPUs (Intel Xeon).", "r²SCAN single point, 2 runs (18 atoms): 24 s (20 k-points) and 59 s (80 k-points) on 4 vCPUs (Intel Xeon).", "r²SCAN single point with band energies (18 atoms, 20 k-points, bands at 48 k-points): 25 s on 16 vCPUs (Intel Xeon).", "r²SCAN single point with band energies (18 atoms, 20 k-points, bands at 4 k-points): 26 s on 4 vCPUs (Intel Xeon).", "r²SCAN+SOC single point with band energies (18 atoms, 20 k-points, with a search for the band edges over many further k-points): 2.2 min on 16 vCPUs (Intel Xeon).", "Together these used 61 vCPU-minutes.", "Of these, the runs added for a study of the band edges with spin–orbit coupling (methods run: r²SCAN, r²SCAN+SOC) used 49 vCPU-minutes.", "A calculation may also rest on runs that weren't added for it."]}}